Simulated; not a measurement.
{"formula": "Cd2SnO4", "space_group": "Pbam", "property": "the band gap in LAK, TASK, mTASK or HLE17, semilocal stand-ins for a hybrid", "method": {"name": "a meta-GGA made for gaps, starting from the crystal as relaxed in r²SCAN", "program": "VASP 6.6.1", "settings": {"functional": "LAK"}, "run_in": "LAK", "in_general": "Each meta-GGA is self-consistent on the ground state's structure and magnetic order, without spin–orbit coupling. Against measured gaps, our mean signed errors for s–p semiconductors and for insulators over 4.5 eV were: TASK +0.1 and −0.5 eV, mTASK +0.4 and +0.5, LAK −0.2 and −2.4, HLE17 −0.3 and −1.7, and r²SCAN −0.6 and −2.5. All were low for oxides with empty d shells, and TASK averaged −0.7 in oxides and fluorides. VASP gives the levels, and our own scripts find the band edges. Any check in GPAW calls Libxc through a wrapper of our own for LAK and HLE17, and makes some of its PAW files afresh."}, "structure": {"cell": {"a": 5.586, "b": 9.935, "c": 3.2}, "sites": [["Cd", "4g", 0.06, 0.3233, 0], ["Sn", "2b", 0, 0, 0.5], ["O", "4g", 0.2343, 0.0408, 0], ["O", "4h", 0.1361, 0.8082, 0.5]], "relaxed_in": "r²SCAN", "starting_structure": "a measured one from the Crystallography Open Database"}, "values": {"band_gap_in_LAK_in_eV": 1.4, "excess_of_the_least_direct_gap_over_the_band_gap_in_LAK_in_eV": 0.02}, "notes_on_the_results": {"notes": ["Band gap in LAK, by VASP, on the structure that r²SCAN gave: 1.40 eV, indirect, from the zone-boundary point k = (0, 0, 0.5) to Γ. The least direct gap is 1.41 eV, at Γ. Here k is in the reciprocal axes of the conventional cell.", "Band gap in r²SCAN itself, by our DFT code in the ground state: 1.13 eV, indirect, from the zone-boundary point k = (0, 0, 0.5) to Γ."]}, "run_times": {"this_calculation": ["VASP, LAK ground state and band-edge search (14 atoms, 60 k-points): 3.4 min on 16 vCPUs (Intel Xeon)."]}}